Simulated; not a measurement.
{"property": "hyperfine couplings of a paramagnetic defect, as ESR and ENDOR would see them", "host": "monoclinic HfO₂", "formula": "HfO2", "defect": "Cd on a site of Hf", "symbol": "Cd_Hf", "charge": -1, "spin_S": "1/2", "method": "Every coupling is calculated by DFT, and not measured, in the plane-wave PAW program VASP 6.6.1 (a patched build), with the tensors as in Szász, Hornos, Marsman and Gali (Phys. Rev. B 88, 075202). Each is under its method's name: the screened hybrid HSE06; DD-PBE0, an unscreened hybrid with a share of 1/ε∞ = 0.22 of exact exchange (with ε∞ from r²SCAN in our DFT code); the meta-GGA r²SCAN; or the GGA PBEsol. With less exact exchange a trapped carrier tends to spread further. The cell has 144 sites, on r²SCAN's lattice from our DFT code, with the Γ point alone, a cutoff of 400 eV and the PAW files Cd_GW, Hf_sv and O. The starting structure and the spin came from an earlier search over sites, shapes and spins, in r²SCAN and HSE06 in our DFT code. HSE06 relaxed it at that spin, aiming at forces under 0.05 eV/Å. Each method was then made self-consistent at that one structure and spin, from HSE06's orbitals. The contact term includes VASP's perturbative term for the core's polarisation at O, which VASP finds with a GGA's potential in every method. It leaves out the frozen core's polarisation at Cd and Hf. No quadrupole coupling is given for Hf, as the field gradient there depends too much on the PAW file or on spin–orbit coupling. The calculation is scalar-relativistic, with no spin–orbit coupling, and so has no g shift and no orbital term. It has no vibrations either. Nuclear spins, moments and abundances are from EasySpin's table, after Stone (IAEA INDC(NDS)-0658 and 0650).", "lab_check": "For nuclei other than transition-metal guests' own, the method passed its check against 73 measured couplings of 45 centres: HSE06's median error in a coupling's size was 7%, with 65 within 30%. DD-PBE0's was 7%, r²SCAN's 10% and PBEsol's 19%. HSE06's median error in 16 measured quadrupole couplings' sizes was 8%, and 58 of 71 centres had the point group of their source's model. Signs weren't checked, and many of the measured values were read from abstracts or from others' tables. Another 8 measured centres have no finished calculation.", "known_error": "In tests in HSE06 on a few centres, the largest coupling of the atom with the most spin changed by up to 7% in a cell twice as large (5 centres, in SiC, AlN, Si₃N₄ and HfO₂), by up to 3% with a higher cutoff and finer grids (9 centres), and by under 1% when relaxed further (10). In the first two of those tests, weaker couplings changed by up to 11% and 6%. All of those were at the Γ point. For five more centres in smaller cells of InGaZnO₄, In₂O₃ and ZnO, three of them at a mean-value point, the higher cutoff and finer grids changed none by over 4%. In narrower gaps the spin reaches further, and the errors are larger: for Se⁺ in Si, in PBEsol, 512 sites on a mesh changed the nearest Si's coupling by about 20%, and a weaker one by over a factor of two. Each PAW file was tested on a few small radicals or free ions, against all-electron X2C in PySCF in the same functional, with the coupling's operator by our own code. Each isotope below has VASP's error in a for the worst test with s-like spin, and for the worst with pure p or d spin, whose a comes from polarisation alone, where there was such a test. Those errors are percentages of the all-electron HSE06 value, and a positive one lies on the side away from zero. With p or d spin, much of r²SCAN's and PBEsol's difference from HSE06 in a is this error in the core's treatment, so b and the atoms' spins compare the functionals more fairly. The field gradients weren't tested in that way. Quadrupole couplings of B, Zn, Ga, Ge and In may be somewhat off. Searching 47 defects again, with three times the random moves, found a state that was over 0.1 eV lower at 5 of their 154 stable charges (3%), all in oxides.", "definitions": "Couplings are for H = S·A·I, with the state's whole spin S, and include the sign of the isotope's magnetic moment. The isotropic part a is the contact term. The axial part b is half of the dipolar principal value of largest size, so an axial tensor has a + 2b along its axis and a − b across it. At g = 2, 28.0 MHz splits a line by 1 mT. Vzz is the electric field gradient's principal value of largest size, and η is |Vxx − Vyy|/|Vzz|. In the methods other than HSE06, b and Vzz are from the principal values whose axes lie nearest to HSE06's. An atom's spin is the net spin, in electrons, of all the space that is nearer to it than to any other atom, so a vacancy's is shared among its neighbours. The parts by angular momentum are those within its PAW sphere, which misses much of a diffuse orbital and can take in some of a neighbour's. Places are in Å from the defect's middle. They and the axes are in the Cartesian frame of the primitive cell below. A small v is a vacancy.", "notes": ["In the search this charge was never the lowest, at any Fermi level in the gap, so it would be seen only out of equilibrium, as after light or irradiation.", "The a of Cd is rough here, as it leaves out the core's polarisation. VASP's term for that is 11% of it in r²SCAN and 17% of it in PBEsol."], "structure_in_HSE06": {"in_words": "One Cd lies on a 7-fold site of Hf, with 7 O at 2.15 to 2.46 Å.", "atoms_as_element_x_y_z_spin": ["Cd 0.00 0.00 0.00 0.02", "O 1.85 1.03 0.41 0.04", "O 1.15 -1.72 -0.68 0.01", "O -0.75 1.47 -1.49 0.00", "O -1.63 -1.28 1.11 0.03", "O -1.20 1.57 1.28 0.00", "O -1.25 -1.21 -1.71 0.00", "O 0.74 -0.73 2.23 0.71"]}, "spin_on_all_atoms_by_element": {"HSE06": {"Cd": 0.02, "Hf": -0.03, "O": 1.01}, "DD-PBE0": {"Cd": 0.02, "Hf": -0.03, "O": 1.01}, "r²SCAN": {"Cd": 0.03, "Hf": -0.03, "O": 1.0}, "PBEsol": {"Cd": 0.04, "Hf": -0.02, "O": 0.99}}, "isotopes": {"¹¹¹Cd": {"I": "1/2", "γ/2π_MHz/T": -9.069, "natural_abundance_percent": 12.8, "tests_on_radicals": {"with s-like spin": {"all_electron_a_in_HSE06_MHz": -3658, "VASP's_error_percent": {"HSE06": -2, "r²SCAN": -4, "PBEsol": 2}}, "VASP's_error_in_b_in_HSE06_percent": 3}}, "¹⁷O": {"I": "5/2", "γ/2π_MHz/T": -5.774, "Q_barn": -0.0256, "natural_abundance_percent": 0.038, "tests_on_radicals": {"with s-like spin": {"all_electron_a_in_HSE06_MHz": -275, "VASP's_error_percent": {"HSE06": 3, "r²SCAN": 15, "PBEsol": 6}}, "with pure p spin": {"all_electron_a_in_HSE06_MHz": -58.8, "VASP's_error_percent": {"HSE06": 5, "r²SCAN": 69, "PBEsol": 19}}, "VASP's_error_in_b_in_HSE06_percent": 2}}, "¹⁷⁷Hf": {"I": "7/2", "γ/2π_MHz/T": 1.728, "Q_barn": 3.37, "natural_abundance_percent": 18.6, "tests_on_radicals": {"with pure d spin": "none", "with s-like spin": {"all_electron_a_in_HSE06_MHz": 511, "VASP's_error_percent": {"HSE06": 10, "r²SCAN": 10, "PBEsol": 12}}, "VASP's_error_in_b_in_HSE06_percent": -7}}}, "about_the_shells": "No symmetry was imposed on the runs. The approximate point group has those of the crystal's operations that keep the nearby atoms within 0.07 Å (0.2 Å in a flexible network, if its bonds match), and the main spins and their couplings within 15%, in HSE06 or on a mesh if one was run. Spins and tensors are averaged over it, since the supercell and its k-point often have less symmetry than the defect. Where they split like nuclei by more than that, the group found is too low. A shell is the nuclei of one element that lie about as far from the defect's middle and whose principal values match within about 5% of the largest, by symmetry or by chance. Its values are their mean, and its place, neighbours and axis are those of one of them. Only the defect's own atoms, those with the most spin and the most strongly coupled are given, and none that lies nearly as close to the defect's image in the next cell. The values are for one frozen structure, whose spin can be gathered on fewer atoms than ESR finds. A real centre that hops or tunnels between like distortions shows their average, and one on another of the host's sites may differ.", "approximate_point_group": "C1", "shells": [{"nucleus": "¹¹¹Cd", "count": 1, "role": "the defect's own", "place_Å": "0.00 0.00 0.00", "from_the_nearest_atom_with_the_most_spin_Å": 2.46, "neighbours": "7 O at 2.15 to 2.46 Å", "spin_on_each_atom": {"HSE06": 0.021, "DD-PBE0": 0.022, "r²SCAN": 0.028, "PBEsol": 0.035}, "spin_in_its_sphere_in_HSE06": {"s": -0.006, "p": -0.003, "d": 0.027, "f": 0.002}, "isotropic_a_MHz": {"HSE06": 141, "DD-PBE0": 140, "r²SCAN": 137, "PBEsol": 98.5}, "axial_b_MHz": {"HSE06": -12.2, "DD-PBE0": -12.5, "r²SCAN": -13.9, "PBEsol": -15.1}, "principal_values_in_HSE06_MHz": [159, 148, 117], "axis_of_b_in_HSE06": "0.24 -0.36 0.90"}, {"nucleus": "¹⁷O", "count": 1, "role": "the one with the most spin in HSE06", "place_Å": "0.74 -0.73 2.23", "neighbours": "2 Hf at 2.08 to 2.13 Å, 1 O at 2.39 Å and 1 Cd at 2.46 Å", "spin_on_each_atom": {"HSE06": 0.711, "DD-PBE0": 0.696, "r²SCAN": 0.629, "PBEsol": 0.524}, "spin_in_its_sphere_in_HSE06": {"s": 0.011, "p": 0.592}, "isotropic_a_MHz": {"HSE06": -44.0, "DD-PBE0": -41.0, "r²SCAN": -80.1, "PBEsol": -22.7}, "core's_part_of_a_in_HSE06_MHz": 94.3, "axial_b_MHz": {"HSE06": -110, "DD-PBE0": -108, "r²SCAN": -98.7, "PBEsol": -80.0}, "principal_values_in_HSE06_MHz": [-264, 67.0, 65.2], "axis_of_b_in_HSE06": "0.14 -0.14 0.98", "quadrupole_coupling_eQVzz/h_MHz": {"HSE06": -13.0, "DD-PBE0": -12.8, "r²SCAN": -11.3, "PBEsol": -9.1}, "η_in_HSE06": 0.31}, {"nucleus": "¹⁷O", "count": 1, "place_Å": "0.34 -1.53 4.45", "from_the_nearest_atom_with_the_most_spin_Å": 2.39, "neighbours": "3 Hf at 2.07 to 2.15 Å", "spin_on_each_atom": {"HSE06": 0.184, "DD-PBE0": 0.189, "r²SCAN": 0.201, "PBEsol": 0.213}, "spin_in_its_sphere_in_HSE06": {"s": 0.005, "p": 0.161}, "isotropic_a_MHz": {"HSE06": -32.1, "DD-PBE0": -30.5, "r²SCAN": -39.6, "PBEsol": -20.6}, "core's_part_of_a_in_HSE06_MHz": 26.3, "axial_b_MHz": {"HSE06": -30.9, "DD-PBE0": -31.7, "r²SCAN": -33.1, "PBEsol": -33.2}, "principal_values_in_HSE06_MHz": [-94.0, -1.51, -0.83], "axis_of_b_in_HSE06": "-0.31 -0.49 0.81", "quadrupole_coupling_eQVzz/h_MHz": {"HSE06": -2.49, "DD-PBE0": -2.61, "r²SCAN": -2.82, "PBEsol": -2.94}, "η_in_HSE06": 0.47}, {"nucleus": "¹⁷O", "count": 1, "place_Å": "1.85 1.03 0.41", "from_the_nearest_atom_with_the_most_spin_Å": 2.76, "neighbours": "2 Hf at 1.98 to 2.04 Å and 1 Cd at 2.15 Å", "spin_on_each_atom": {"HSE06": 0.039, "DD-PBE0": 0.041, "r²SCAN": 0.049, "PBEsol": 0.061}, "spin_in_its_sphere_in_HSE06": {"s": 0.002, "p": 0.036}, "isotropic_a_MHz": {"HSE06": -11.7, "DD-PBE0": -11.5, "r²SCAN": -13.9, "PBEsol": -11.0}, "core's_part_of_a_in_HSE06_MHz": 5.82, "axial_b_MHz": {"HSE06": -6.93, "DD-PBE0": -7.15, "r²SCAN": -8.43, "PBEsol": -9.83}, "principal_values_in_HSE06_MHz": [-25.6, -4.89, -4.73], "axis_of_b_in_HSE06": "0.75 0.62 -0.22", "quadrupole_coupling_eQVzz/h_MHz": {"HSE06": -1.59, "DD-PBE0": -1.61, "r²SCAN": -1.62, "PBEsol": -1.93}, "η_in_HSE06": 0.53}, {"nucleus": "¹⁷⁷Hf", "count": 1, "place_Å": "-0.54 -2.31 2.65", "from_the_nearest_atom_with_the_most_spin_Å": 2.08, "neighbours": "7 O at 2.08 to 2.16 Å", "spin_on_each_atom": {"HSE06": -0.016, "DD-PBE0": -0.016, "r²SCAN": -0.015, "PBEsol": -0.012}, "spin_in_its_sphere_in_HSE06": {"s": -0.001, "p": -0.001, "d": -0.016}, "isotropic_a_MHz": {"HSE06": -22.0, "DD-PBE0": -21.5, "r²SCAN": -21.0, "PBEsol": -17.1}, "axial_b_MHz": {"HSE06": 0.57, "DD-PBE0": 0.55, "r²SCAN": 0.53, "PBEsol": 0.33}, "principal_values_in_HSE06_MHz": [-22.7, -22.5, -20.9], "axis_of_b_in_HSE06": "0.77 -0.63 0.04"}, {"nucleus": "¹⁷⁷Hf", "count": 1, "place_Å": "2.54 0.41 2.22", "from_the_nearest_atom_with_the_most_spin_Å": 2.13, "neighbours": "7 O at 2.04 to 2.25 Å", "spin_on_each_atom": {"HSE06": -0.008, "DD-PBE0": -0.008, "r²SCAN": -0.009, "PBEsol": -0.006}, "spin_in_its_sphere_in_HSE06": {"p": -0.001, "d": -0.009}, "isotropic_a_MHz": {"HSE06": -17.4, "DD-PBE0": -16.9, "r²SCAN": -17.5, "PBEsol": -14.0}, "axial_b_MHz": {"HSE06": -0.76, "DD-PBE0": -0.73, "r²SCAN": -0.69, "PBEsol": -0.52}, "principal_values_in_HSE06_MHz": [-18.9, -16.8, -16.4], "axis_of_b_in_HSE06": "0.79 0.56 0.26"}, {"nucleus": "¹⁷O", "count": 1, "place_Å": "-1.63 -1.28 1.11", "from_the_nearest_atom_with_the_most_spin_Å": 2.67, "neighbours": "3 Hf at 2.13 to 2.20 Å and 1 Cd at 2.35 Å", "spin_on_each_atom": {"HSE06": 0.029, "DD-PBE0": 0.03, "r²SCAN": 0.034, "PBEsol": 0.036}, "spin_in_its_sphere_in_HSE06": {"s": 0.001, "p": 0.027}, "isotropic_a_MHz": {"HSE06": -4.53, "DD-PBE0": -4.2, "r²SCAN": -5.05, "PBEsol": -2.56}, "core's_part_of_a_in_HSE06_MHz": 4.48, "axial_b_MHz": {"HSE06": -5.42, "DD-PBE0": -5.52, "r²SCAN": -5.87, "PBEsol": -5.92}, "principal_values_in_HSE06_MHz": [-15.4, 1.14, 0.66], "axis_of_b_in_HSE06": "0.96 0.24 -0.10", "quadrupole_coupling_eQVzz/h_MHz": {"HSE06": -0.75, "DD-PBE0": -0.78, "r²SCAN": -0.89, "PBEsol": -0.91}, "η_in_HSE06": 0.67}, {"nucleus": "¹⁷⁷Hf", "count": 1, "place_Å": "2.88 2.51 -0.40", "from_the_nearest_atom_with_the_most_spin_Å": 4.69, "neighbours": "7 O at 1.98 to 2.31 Å", "spin_on_each_atom": {"HSE06": 0.002, "DD-PBE0": 0.002, "r²SCAN": 0.002, "PBEsol": 0.003}, "spin_in_its_sphere_in_HSE06": {"p": 0.001, "d": 0.001}, "isotropic_a_MHz": {"HSE06": 8.3, "DD-PBE0": 8.65, "r²SCAN": 9.95, "PBEsol": 10.8}, "axial_b_MHz": {"HSE06": 1.18, "DD-PBE0": 1.22, "r²SCAN": 1.4, "PBEsol": 1.7}, "principal_values_in_HSE06_MHz": [10.7, 7.17, 7.08], "axis_of_b_in_HSE06": "0.56 0.73 -0.39"}], "agreement_between_methods": {"about": "Each is against HSE06. The overlap is 1 − Σ|s − s′|/Σ(|s| + |s′|) over all atoms, and is 1 where their spins are the same. The counts and the mean are over the shells above that have a principal value of 5 MHz or more in HSE06, and the mean is of the changes' sizes, in the principal value whose axis lies nearest to that of HSE06's largest. DD-PBE0 has nearly HSE06's share of exact exchange in this host, so their agreement is little test.", "DD-PBE0": {"overlap_of_the_atoms'_spins": 0.99, "shells_with_the_same_sign_of_a": "8 of 8", "same_strongest_shell": true, "mean_change_in_the_largest_principal_value_percent": 2}, "r²SCAN": {"overlap_of_the_atoms'_spins": 0.92, "shells_with_the_same_sign_of_a": "8 of 8", "same_strongest_shell": true, "mean_change_in_the_largest_principal_value_percent": 9}, "PBEsol": {"overlap_of_the_atoms'_spins": 0.82, "shells_with_the_same_sign_of_a": "8 of 8", "same_strongest_shell": true, "mean_change_in_the_largest_principal_value_percent": 20}}, "host_crystal": {"space_group": "P2_1/c", "primitive_cell_Å": ["5.1136 0.0000 -0.0068", "0.0000 5.1816 0.0000", "-0.8647 0.0000 5.2237"], "supercell_matrix": [[-1, 2, -1], [1, 2, 1], [2, -1, -1]], "nearest_image_Å": 12.4}, "run_times": ["a rough start in PBEsol or PBEsol+U, an HSE06 relaxation, and the couplings in HSE06 and then in the three other methods, in VASP (144 atoms): 8,381 s on 16 vCPUs (Intel Xeon)."]}